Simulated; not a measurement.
{"step": "SiCl* + H* → HCl* + Si*", "face": "C54-TiSi₂(111)", "about": "Part of a network of reactions for the thermal atomic layer deposition of TiSi2 on itself. The slab was cut from the crystal at rev-vdW-DF2's lattice (a = 4.805, b = 8.267, c = 8.541 Å), and is 6.9 Å thick, with its lowest 42% of atoms held and Si outermost. In rev-vdW-DF2 it had the lowest surface energy of 26 endings of 9 low-index faces that aren't polar, each in its smallest cell, at chemical potentials midway between those of the film's equilibria with its two neighbouring solids. In rev-vdW-DF2's tests of this slab with Cl, CO and an adatom, a finer k-mesh than the energies' moved an energy of adsorption by up to 0.01 eV (1.1%), a wider cell (where the site was the same) by 0.006 eV (0.5%), and more held layers by 0.04 eV (3.5%), where the percentages are of those energies' mean size. The film is taken to be this form of the crystal, though it may grow in another, or be amorphous.", "method": "Plane-wave PAW DFT in our DFT code. rev-vdW-DF2 made the structures and vibrations, from starts that learned potentials proposed, and r²SCAN+rVV10, optB88-vdW and RPBE are single points on those structures. optB88-vdW is close kin to rev-vdW-DF2, so their agreement shows little, and RPBE has no dispersion, so it binds large fragments too weakly. A star marks what is adsorbed. Each fragment is alone in its cell on a clean face, where a film that grows is crowded and rough. Energies are electronic, with no zero-point energy unless they say so. The slab is Ti24Si48, with its lowest 30 atoms held, in a cell of 1.36 nm² by 22.5 Å, with a dipole correction. Its k-mesh is 2×2 shifted for structures and 3×3 for energies, which are extrapolated from a Gaussian smearing of 0.2 eV. Each energy had a search for lower electronic states. rev-vdW-DF2's also tested for a magnet, and the other methods have spin only where it found one. Reactants and products are each at their lowest found, and apart, from runs that aren't among those timed here.", "search": "The learned potential PET-MAD began 36 scans and 80 guesses with the bonds half made, and refined the lowest.", "known_errors": ["Against 9 binding energies of H, O and small molecules on Ru, Rh and Ir, derived from measurements, the mean absolute error was 0.33 eV (29% of the mean size) in rev-vdW-DF2, 0.49 (43%) in r²SCAN+rVV10, 0.33 (29%) in optB88-vdW and 0.29 (25%) in RPBE. In rev-vdW-DF2, all of them were too strong. RPBE's error is mostly that of NH₃ and two alkanes, which it binds too weakly or not at all. In rev-vdW-DF2, 7 differences between them of over 0.2 eV (0.61 on average) were 25% off, and 100% had the right sign. So rev-vdW-DF2 missed our pass mark (0.2 eV and 25%, with differences under 50% off and 85% right in sign). Trends between faces are barely tested. No measured case had a halogen, a precursor or a large ligand, or was on Mo or a compound.", "A random 162 steps were searched again on PET-MAD alone, about three times as hard and from another seed. In rev-vdW-DF2 its top was over 0.1 eV lower (about 14% of a typical barrier) in 24, and that much higher in 11. Only 10 of the lower ones were converged saddles that lead to the products, and those were at most 0.5 eV lower.", "As a test of the program alone, VASP made r²SCAN+rVV10 single points on the same structures for 1099 steps of smaller fragments without spin. Its barriers differed from our DFT code's by a mean 0.004 eV (0.6% of their mean size), and by at most 0.03."], "outcome": "Its barrier is unknown, which doesn't show that the step is slow. The search with the potential found no path from these reactants to these products.", "reaction_energy_eV": {"rev-vdW-DF2": 1.09, "r²SCAN+rVV10": 1.12, "optB88-vdW": 1.03, "RPBE": 0.86, "range": "0.26 eV, 25% of their mean size (0.09 eV without RPBE)", "signs": "agree"}, "notes_on_the_results": {"doubts": ["Si* moves an atom of the slab by 0.77 Å, so it doesn't simply lie on the face as that was cut."]}, "run_times": ["a search for a fragment's poses with the learned potential PET-MAD (74 atoms): 136 s on 16 vCPUs (AMD EPYC).", "a search for a step's saddles with the learned potential PET-MAD (75 atoms): 2,935 s on 16 vCPUs (AMD EPYC)."]}